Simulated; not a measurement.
{"step": "Co(tmeda)Cl2* + Si* → Co(tmeda)Cl* + SiCl*", "covered_by": "Si*, 22 in the cell, or 14.1 a nm²", "abbreviations": {"tmeda": "tetramethylethylenediamine, C6H16N2"}, "face": "CoSi(100)", "about": "Part of a network of reactions for the thermal atomic layer deposition of CoSi on itself. The slab was cut from the crystal at rev-vdW-DF2's lattice (a = 4.419 Å), and is 7.5 Å thick, with its lowest 50% of atoms held and Co and Si outermost. In rev-vdW-DF2 it had the lowest surface energy, by only 1 to 3%, of 29 endings of 6 low-index faces that aren't polar, each in its smallest cell, at chemical potentials midway between those of the film's equilibria with its two neighbouring solids. In rev-vdW-DF2's tests of this slab with Cl, CO and an adatom, a finer k-mesh than the energies' moved an energy of adsorption by up to 0.008 eV (0.5%), a wider cell (where the site was the same) by 0.005 eV (0.3%), and more held layers by 0.01 eV (0.7%), where the percentages are of those energies' mean size. The clean slab has no moment in rev-vdW-DF2, but r²SCAN+rVV10 has a magnetic state that is 20 meV an atom lower, which isn't used.", "method": "Plane-wave PAW DFT in our DFT code. rev-vdW-DF2 made the structures and vibrations, from starts that learned potentials proposed, and r²SCAN+rVV10, optB88-vdW and RPBE are single points on those structures. optB88-vdW is close kin to rev-vdW-DF2, so their agreement shows little. RPBE has no dispersion, so it binds large fragments too weakly, to the slab and to each other. A star marks what is adsorbed. Energies are electronic, with no zero-point energy unless they say so. PET-MAD ran with D3 dispersion. The slab is Co64Si64, with its lowest 64 atoms held, in a cell of 1.56 nm² by 27.5 Å, with a dipole correction. Its k-mesh is 2×2 shifted for structures and 2×2 shifted for energies, which are extrapolated from a Gaussian smearing of 0.2 eV. Each energy had a search for lower electronic states. rev-vdW-DF2's also tested for a magnet, and the other methods have spin only where it found one. In a bond or a structure the slab's atoms are marked (s) and the layer's (l), and z is from the slab's highest atom under the layer alone. Atoms count as bonded within 1.22 times the sum of their covalent radii plus 0.1 Å, and hollows of different stacking aren't told apart. Wavenumbers are with the slab held still, so by the reduced mass the stretch of a bond to one of its atoms is too low, by up to about half where that atom is much the lighter. The layer is held still too, so the stretch of a heavy atom's bond to one of its light atoms can be several times too low. The layer serves as the surface. Its atoms stay near their places in the lowest arrangement found in which all touch the slab, and none of the slab's moves by over about 1.8 Å. Each energy is taken against that layer alone. Whatever the equation names is added to the whole layer. Whether such a layer would form, or last at a process's temperature, isn't tested here. Each reactant and product is at its lowest found, in a cell of its own with the whole layer.", "the_layer_alone_in_rev-vdW-DF2": {"copies_by_their_bonds": {"Si to 1 Co and 1 Si": 10, "Si to 2 Co and 2 Si": 4, "Si to 2 Co and 3 Si": 2, "Si to 1 Co": 2, "Si to 2 Co and 1 Si": 2, "Si to 1 Si": 2}, "contacts_of_bonding_length_between_copies": {"Si–Si": 30}}, "search": "The learned potential PET-MAD began 18 scans and 40 guesses with the bonds half made, and refined the lowest. DFT tried 2 of its lowest paths, and a lower one may exist. Moves between sites are taken to be faster than the step.", "known_errors": ["Against 15 barriers of small molecules on Ru, Rh, Ir and NiAl, derived from measurements (three are those of functionals that match molecular beams, one of them RPBE), the mean absolute error was 0.41 eV (46% of the mean size) in rev-vdW-DF2, 0.50 (55%) in r²SCAN+rVV10, 0.35 (39%) in optB88-vdW and 0.16 (18%) in RPBE. On average rev-vdW-DF2 put the 7 from the gas 0.56 eV (77%) too low, the 5 splittings on the surface 0.29 eV (31%) too low and the 3 recombinations 0.28 eV (22%) too high. In rev-vdW-DF2, 29 differences between them of over 0.2 eV (0.87 on average) were 58% off, and 86% had the right sign. So rev-vdW-DF2 missed our pass mark (0.2 eV and 25%, with differences under 50% off and 85% right in sign). RPBE met it. Trends between faces are barely tested. No measured case had a halogen, a precursor or a large ligand, or was on Mo or a silicide.", "In all 26 whole reactions that were checked against tabulated enthalpies (of metal halides, carbonyls and RuO₄), all four methods put the way from the gaseous precursor to the film too far uphill, by a mean 1.6 to 1.9 eV a molecule (47% to 57% of the mean size). Their spread doesn't show this error, and how it's shared among the steps is unknown.", "That check is of clean faces. Among spectators only two values were checked, water's binding among O on Ru and CO's barrier to burning among O on Rh (with 0.44 of a layer, against the measured 0.5), and the mean absolute error was 0.18 eV (20% of the mean size) in rev-vdW-DF2, 0.33 (37%) in r²SCAN+rVV10, 0.18 (21%) in optB88-vdW and 0.27 (30%) in RPBE. These are too few for a pass.", "A lower arrangement may exist. A fragment that is no step's reactant has seldom had such a start.", "Of 161 random states and tops on covered faces, a search twice as long from another seed found one lower by over 0.1 eV for 29 (18%), by 1.12 eV at most, and only a higher one for 25. It found one for 1 of the 2 that had none.", "In 14 random cases with no spin in the narrower cells, VASP's r²SCAN+rVV10 gave the saddles' heights over their two ends within 0.008 eV of this program's on average (1.0% of their mean size), and 0.04 eV at worst."], "outcome": "The top is a saddle that was converged on DFT's forces, with a negative curvature along its mode. DFT relaxations from its two sides gave the structures before and after it. Those could stop at 0.05 eV/Å, so either may be a shelf and no true minimum.", "top_above_the_reactants_eV": {"covered": {"rev-vdW-DF2": 0.63, "optB88-vdW": 0.47, "RPBE": 0.63}, "clean": {"rev-vdW-DF2": 0.37, "r²SCAN+rVV10": 0.43, "optB88-vdW": 0.37, "RPBE": 0.3}}, "rise_of_the_top_from_the_clean_face_eV": {"rev-vdW-DF2": 1.97, "optB88-vdW": 1.68, "RPBE": 1.62, "range": "0.35 eV, 20% of their mean size (0.29 eV without RPBE)", "signs": "agree"}, "rates": {"about": "By transition-state theory, at kT/h over the highest in free energy of the top and the two sides, with no tunnelling, diffusion or count of equivalent paths. Where two fragments meet, a constant is per site, and is to be multiplied by both coverages. The adsorbate's atoms vibrate harmonically on a rigid slab, with imaginary modes and those under 50 cm⁻¹ raised to that, which understates the entropy of what is loosely bound. They leave out the layer's own vibrations and the entropy of its arrangements. The products apart have no energy here, so no rise to them is counted.", "°C": [200, 300, 400], "forward": {"rev-vdW-DF2_zero_point_change_to_the_top_eV": -0.04, "rev-vdW-DF2_prefactor_over_the_top_at_300_°C_per_s": "2.9e+13", "log10_rate_constant_per_s": {"rev-vdW-DF2": [7.1, 8.3, 9.1], "r²SCAN+rVV10": [5.9, 7.3, 8.2], "optB88-vdW": [8.8, 9.7, 10.3], "RPBE": [7.1, 8.3, 9.1], "range": [2.9, 2.4, 2.1], "range_without_RPBE": [2.9, 2.4, 2.1]}}}, "in_rev-vdW-DF2": {"apart": {"Co(tmeda)Cl2*": "Co to 2 Si; Cl to 1 Si (×2)", "Si*": "Si to 3 Si"}, "along_the_path": {"before": {"eV_against_the_top_on_the_structures_mesh": -0.48, "parting_Co1–Cl26_Å": 2.23, "forming_Cl26–Si28_Å": 3.59, "bonded": "Co to 2 Si; Cl to 1 Si; Si to 1 Co and 4 Si"}, "top": {"eV_against_the_top_on_the_structures_mesh": 0.0, "parting_Co1–Cl26_Å": 2.95, "forming_Cl26–Si28_Å": 2.8, "bonded": "Co to 2 Si; Cl to 1 Si; Si to 1 Co and 4 Si"}, "after": {"eV_against_the_top_on_the_structures_mesh": -0.45, "parting_Co1–Cl26_Å": 4.76, "forming_Cl26–Si28_Å": 2.15, "bonded": "Co to 2 Si; Cl to 1 Si; Si to 3 Si"}}, "at_the_top": {"bonds_to_the_slab_Å": {"Co1–Si(l)": [2.18, 2.28], "Cl27–Si(l)": [2.27], "Si28–Si(l)": [2.4, 2.42, 2.45], "Si28–Co(s)": [2.76], "Si28–Si(s)": [2.89]}, "own_bonds_Å": {"Co1–N6": 2.21, "C2–N6": 1.48, "N6–C7": 1.48, "N6–C11": 1.49, "C11–C14": 1.51, "Co1–N17": 2.14, "C14–N17": 1.49, "N17–C18": 1.48, "N17–C22": 1.48, "Co1–Cl27": 2.43}, "bader_charge_e": -0.67, "bader_charges_e": {"Co1": 0.32, "C2": 0.29, "N6": -0.93, "C7": 0.3, "C11": 0.31, "C14": 0.3, "N17": -0.94, "C18": 0.28, "C22": 0.29, "Cl26": -0.65, "Cl27": -0.69, "Si28": 0.19}, "work_function_eV": {"the_layer_alone": 4.49, "with_it": 3.77}, "moment_of_the_cell_μB": 1.07, "wavenumbers_cm-1": "99i 51 58 64 72 86 98 109 123 135 156 160 166 194 212 214 215 224 237 254 274 277 286 292 306 318 379 385 439 442 462 488 579 760 786 919 940 981 988 999 1024 1047 1079 1082 1102 1143 1166 1189 1222 1224 1265 1268 1332 1367 1386 1390 1409 1418 1421 1424 1429 1433 1439 1440 1446 1450 1452 1455 2884 2885 2888 2893 2895 2899 2980 2982 2987 2994 2999 3002 3036 3049 3054 3071", "structure_Å": "Co1 0.00 0.00 3.63; C2 -1.62 1.74 5.61; H3 -2.12 2.20 4.75; H4 -2.27 1.84 6.50; H5 -0.67 2.25 5.77; N6 -1.40 0.30 5.32; C7 -2.73 -0.32 5.18; H8 -3.34 -0.13 6.09; H9 -2.65 -1.40 5.02; H10 -3.25 0.12 4.31; C11 -0.68 -0.35 6.45; H12 -0.87 -1.43 6.38; H13 -1.10 0.00 7.41; C14 0.80 -0.06 6.39; H15 1.31 -0.50 7.27; H16 0.98 1.02 6.39; N17 1.40 -0.60 5.13; C18 2.75 -0.01 4.97; H19 3.22 -0.42 4.06; H20 3.39 -0.26 5.84; H21 2.66 1.08 4.86; C22 1.56 -2.06 5.21; H23 0.60 -2.56 5.41; H24 1.94 -2.44 4.24; H25 2.29 -2.33 6.00; Cl26 0.91 2.80 3.86; Cl27 -1.04 -2.15 3.20; Si28 -0.10 4.87 2.27; Si(l) 1.34 -0.07 1.78; Si(l) -0.98 0.89 1.89; Si(l) -1.09 -3.08 1.13; Si(s) 0.73 3.89 -0.31; Co(s) -0.19 6.10 -0.20; Si(l) 1.73 6.10 1.21; Si(l) -0.96 7.07 1.75; Si(l) -1.24 3.11 1.10"}}, "notes": ["The equation's Si* is a further atom on the whole layer, which is often bound more weakly than the layer's own, and its coverage isn't the layer's. Handing the same piece to the layer's own atoms is another step, the plain splitting.", "Co(tmeda)Cl2* is bound differently on the clean face (Co to 2 Co and 2 Si; N to 1 Co; Cl to 1 Co (×2)), so the two faces' values are of unlike states.", "Some of the clean face's values are from a cell of another width.", "The two faces' tops are bound in unlike ways, so their difference includes a change of path."], "doubts": ["Some of these results are doubtful; see the notes after them."], "notes_on_the_results": {"doubts": ["Co(tmeda)Cl2* moves an atom of the slab or the layer by 0.93 Å, so it doesn't simply lie on the face as that was cut.", "In rev-vdW-DF2 2 of 5 starts of Co(tmeda)Cl2* didn't stay as they were. The lowest of those became Co(tmeda)Cl* + Cl*, 0.93 eV below the given state, which may be short-lived.", "Co(tmeda)Cl2* on the clean face has a moment, but r²SCAN+rVV10 would make the whole slab a magnet. So that method ran without spin, and its energy includes rev-vdW-DF2's change with spin, of -0.00 eV.", "In rev-vdW-DF2 1 of 3 starts of Si* didn't stay as they were. The lowest of those moved an atom of the surface by 1.7 Å, 0.12 eV above the given state.", "The top moves an atom of the slab or the layer by 0.99 Å, so it doesn't simply lie on the face as that was cut.", "The top has a moment, but r²SCAN+rVV10 would make the whole slab a magnet. So that method ran without spin, and its energy includes rev-vdW-DF2's change with spin, of -0.18 eV."]}, "run_times": ["a search for a fragment's layers with the learned potential PET-MAD (160 atoms): 7,965 s on 16 vCPUs (AMD EPYC).", "anneals by molecular dynamics, and relaxations with a learned potential, and not DFT (150 atoms): 121 s on one shared H100.", "relaxations with a learned potential, and not DFT (150 atoms): 2 s on one shared H100.", "rev-vdW-DF2 relaxation of a slab in our DFT code, 5 runs (150 atoms): 144 to 374 s each on 16 vCPUs (AMD EPYC).", "rev-vdW-DF2 single point on a slab in our DFT code, with a search for lower electronic states, 5 runs (150 to 178 atoms): 63 to 1,881 s each on 16 vCPUs (AMD EPYC).", "a search for a fragment's poses with the learned potential PET-MAD (177 atoms): 3,023 s on 16 vCPUs (AMD EPYC).", "a search for a step's saddles with the learned potential PET-MAD (178 atoms): 4,618 s on 16 vCPUs (AMD EPYC).", "rev-vdW-DF2 search for a saddle and its ends in our DFT code, with the learned potential PET-MAD choosing the steps (178 atoms): 5,060 s on 16 vCPUs (AMD EPYC).", "r²SCAN+rVV10 single point on a slab in our DFT code, with a search for lower electronic states, 2 runs (150 to 178 atoms): 338 to 468 s each on 16 vCPUs (AMD EPYC).", "optB88-vdW single point on a slab in our DFT code, with a search for lower electronic states, 2 runs (150 to 178 atoms): 79 to 1,815 s each on 16 vCPUs (AMD EPYC).", "RPBE single point on a slab in our DFT code, with a search for lower electronic states, 2 runs (150 to 178 atoms): 70 to 1,148 s each on 16 vCPUs (AMD EPYC).", "rev-vdW-DF2 force constants of an adsorbate by finite differences in our DFT code, 5 runs (178 atoms): 2,049 to 3,068 s each on 16 vCPUs (AMD EPYC, Intel Xeon)."]}